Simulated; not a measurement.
{"formula": "CdAlSbTe", "space_group": "R3m", "property": "point defect", "of": {"defect": "Cd vacancy"}, "method": {"name": "r²SCAN+rVV10 supercell at one k-point, searched from several starting structures in PBEsol, corrected for its size, and set against HSE06's band edges", "program": "VASP 6.6.1, with our DFT code for the band edges and the permittivity, and pydefect 0.10.1 for the correction", "known_error": "This sort of defect wasn't checked systematically, but donors' levels deeper than 0.1 eV were 0.4 eV from measured ones on average, and anion vacancies' 0.6 eV, and localised holes were up to 0.8 eV too deep; formation energies were 0.5 eV off for Schottky and Frenkel pairs, nearly all in halides, and a like calculation of neutral oxygen vacancies was 0.8 eV off."}, "notes": ["Charges from +4 to −2 were calculated, in a supercell of 48 atoms whose images lie 11.8 Å apart. There, at one mean-value k-point, away from Γ, VASP relaxed 21 defect structures with PBEsol, and then, with r²SCAN+rVV10, the best at each charge that the defect held. A relaxation stops, often at its first step in the second functional, once it is predicted to gain under 4 meV more in the first or 8 meV in the second, and that gain is counted. One that runs out of steps may have up to 50 meV left. The size correction (after Kumagai and Oba) uses a static permittivity of 11.0 to 11.6 by axis.", "At a charge of 0 or above, the vacancy's holes can bond the anions around it in many ways. So further starting structures brought those anions together, or moved one towards the empty site. The most promising new structures, if any, were also relaxed in r²SCAN+rVV10, and count where it finds them clearly lower. A still lower one isn't ruled out.", "The remaining notes are on the crystal's structure and ground state.", "The gap in r²SCAN+rVV10 is typically 20 to 30% too narrow, by our tests.", "With spin–orbit coupling a gap in r²SCAN+rVV10 is usually too narrow, so it needn't be nearer the real one than the gap without."], "caution": "Some of these results are doubtful; see the notes after them.", "values": {"host_band_gap_eV": 1.78, "stable_charges": [0, -1, -2], "further_charges_may_be_stable": true, "transition_levels": [{"charges": "0/-1", "above_valence_band_eV": null, "below_conduction_band_eV": null}, {"charges": "-1/-2", "above_valence_band_eV": 0.8, "below_conduction_band_eV": 0.98, "kind": "hole localised at the defect"}], "formation_energy_with_fermi_level_at_valence_band_top_eV": {"0": null, "-1": 1.91, "-2": 2.71}, "formation_energy_with_fermi_level_in_mid_gap_eV": 0.94, "growth_for_these_energies": {"favours_the_defect": "most", "chemical_potentials_from_elements_at_0_K_eV": {"Cd": -0.4}, "in_equilibrium_with": ["the phases into which the crystal would decompose, in its place", "elemental Sb", "solid AlSb from the Materials Project", "solid CdTe from the Materials Project", "solid CdAl₂Te₄ from the Materials Project"]}, "opposite_growth": {"chemical_potentials_from_elements_at_0_K_eV": {"Cd": 0.0}, "in_equilibrium_with": ["the phases into which the crystal would decompose, in its place", "elemental Cd"], "adds_to_formation_energy_eV": 0.4}, "unpaired_electrons": {"-1": 1, "-2": 0}, "capture_of_a_carrier": {"charge_before": -1, "captures": "electron", "zero_phonon_line_eV": 0.98, "relaxation_energy_eV": 0.43, "mean_phonon_energy_meV": 21, "huang_rhys_factor": 21.1, "classical_barrier_to_nonradiative_capture_eV": 0.17, "emission_peak_if_radiative_eV": 0.54, "emission_width_at_300_K_eV": 0.36}}, "structure": {"cell": {"a": 4.44, "c": 22.177}, "sites": [["Cd", "3a", 0, 0, 0], ["Al", "3a", 0, 0, 0.4946], ["Sb", "3a", 0, 0, 0.1249], ["Te", "3a", 0, 0, 0.614]], "relaxed_in": "r²SCAN+rVV10", "starting_structure": "a calculated one from the Materials Project"}, "ground_state": {"method": "r²SCAN+rVV10", "program": "our DFT code", "energy_above_hull_meV_per_atom": 15, "magnetic_order": "none"}, "notes_on_the_results": {"notes": ["Aligned by the mean electrostatic potential, HSE06's valence-band top lies 0.21 eV below r²SCAN+rVV10's, and its conduction-band bottom 0.08 eV above r²SCAN+rVV10's, whose gap is 1.49 eV with the supercell's settings. These values leave out spin–orbit coupling, which narrows the ground state's gap by 0.23 eV. Unless it is said below, a deep level stays put while those edges move, so its depth changes by that edge's shift.", "The level (0/−1) isn't given: a further hole may well be held like the one before it, but this method can't show how deeply. At the level (−1/−2) the hole is localised on a single Sb (one with 3 Al neighbours). Its energy is taken from the orbital that it empties, in the distorted cell with that orbital filled, since r²SCAN would spread it out, and moves with the valence-band top from r²SCAN to HSE06. It isn't known whether the defect can turn positive.", "At a charge of −2, its nearest Sb (at first 2.77 Å away) moves about 0.3 Å inwards, and its 3 nearest Te (at first 2.82 Å away) move about 0.35 Å inwards. At a charge of −1 the defect has the localised hole. 56% of its orbital is on one Sb, with 19% in all on three Te nearby. The Sb's 3 bonds to Al, of 2.68 Å, lengthen by 0.03 Å. The Sb moves 0.40 Å relative to those neighbours.", "These energies put the crystal 15 meV per atom above its competing phases of other formulas, which is within the functional's error, so it is taken as level with them, which narrows the chemical potentials' range or fixes them.", "At a charge of −1 the defect can capture an electron from the conduction-band bottom, which frees 0.98 eV. The atoms then move, by 5.1 amu^½ Å in mass-weighted distance, and give 0.43 eV to phonons, so the emission peaks at 0.54 eV. Of that relaxation, 0.09 eV is the correction for the cell's size, mostly for the ions' polarisation beyond it. The motion and its forces are only those within the cell. By the forces that set off that motion, the phonons' mean energy is 21 meV, and so the Huang–Rhys factor is 21. That makes the band 0.22 eV wide at half its height in the cold, and 0.36 eV at 300 K. The two states' parabolas cross 0.17 eV up, which is the classical barrier to capture without light. Any error in HSE06's gap passes into these energies. Stiff modes rule the phonons' mean energy, so the Huang–Rhys factor is a lower bound. In our tests in GaN, this method's emission peaks were 0.15 to 0.9 eV too low.", "These further numbers aren't settled. A state at a charge of 0 isn't counted, since this method can't put a further, loosely held hole on the same footing as the trapped first one. If it is counted, then by r²SCAN+rVV10's own states, at +4, +3, +2, +1, 0 and −2, without the trapped one, (0/−2) lies 0.20 eV above the valence-band top.", "These numbers aren't settled, and are only for information. With the Fermi level at the valence-band top, the formation energy came out at 1.86 eV or less at a charge of 0. A bound isn't a run's energy, but that of the next charge with a weakly bound carrier added.", "With the Fermi level less than 0.42 eV below the conduction-band bottom its energy is below zero, so it would form until it had pushed the Fermi level back."]}, "run_times": {"this_property": ["Our DFT code, r²SCAN single point, 2 runs (4 atoms): 2 s (75 k-points) and 7 s (338 k-points) on 4 vCPUs.", "Our DFT code, r²SCAN single point with band energies, 3 runs (4 atoms): from 3 s (75 k-points, bands at 3 k-points) to 14 s (196 k-points, bands at 4 k-points) on 4 vCPUs (AMD EPYC), summing to 23 s.", "Our DFT code, HSE06 single point with band energies (4 atoms, 75 k-points, bands at 1 k-point): 25 s on 16 vCPUs (AMD EPYC).", "Our DFT code, r²SCAN DFPT Γ-point phonons, permittivity and Born charges with their ground state (4 atoms, 108 k-points, 432-point k-mesh for the density and further k-points of its own for the field's response): 3.5 min on 4 vCPUs (Intel Xeon).", "pydefect, finite-size charge corrections, 25 runs: 2 s each on 4 vCPUs, summing to 50 s.", "Its runs, timed or not, include those on the perfect crystal, and any on an element, but not those behind its hull of competing phases."]}}